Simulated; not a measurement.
{"fragment": "W(CH2)(CH3)5", "formula": "WC6H17", "face": "W(110)", "about": "Part of a network of reactions for the thermal atomic layer deposition of W on itself. The slab was cut from the crystal at rev-vdW-DF2's lattice (a = 3.172 Å), and is 6.7 Å thick, with its lowest 50% of atoms held. In rev-vdW-DF2's tests of this slab with Cl, CO and an adatom, a finer k-mesh than the energies' moved an energy of adsorption by up to 0.04 eV (2.1%), a wider cell (where the site was the same) by 0.010 eV (0.5%), and more held layers by 0.02 eV (0.8%), where the percentages are of those energies' mean size.", "method": "Plane-wave PAW DFT. rev-vdW-DF2 made the structures and vibrations, from starts that learned potentials proposed, and r²SCAN+rVV10, optB88-vdW and RPBE are single points on those structures. optB88-vdW is close kin to rev-vdW-DF2, so their agreement shows little, and RPBE has no dispersion, so it binds large fragments too weakly. A star marks what is adsorbed. Each fragment is alone in its cell on a clean face, where a film that grows is crowded and rough. Energies are electronic, with no zero-point energy unless they say so. The slab is W64, with its lowest 32 atoms held, in a cell of 1.14 nm² by 25 Å, with a dipole correction. Its k-mesh is 3×3 for structures and 3×3 for energies, which are extrapolated from a Gaussian smearing of 0.2 eV. Each energy had a search for lower electronic states. rev-vdW-DF2's also tested for a magnet, and the other methods have spin only where it found one. Free molecules and solids were relaxed in rev-vdW-DF2 too, in cells and meshes of their own, and each method has one cutoff for them and the slab. Atoms count as bonded within 1.22 times the sum of their covalent radii plus 0.1 Å, and hollows of different stacking aren't told apart. Wavenumbers are with the slab held still, so by the reduced mass the stretch of a bond to one of its atoms is too low, by up to about half where that atom is much the lighter.", "search": "The learned potential PET-MAD relaxed 112 starts, which were made by docking it at random sites. It then tried 96 changes to the lowest. Another learned potential relaxed 144 more starts. DFT relaxed 4 of the proposed structures. Its state came from none of those searches' starts, but from a second search or a saddle's descent.", "known_errors": ["Against 9 binding energies of H, O and small molecules on Ru, Rh and Ir, derived from measurements, the mean absolute error was 0.33 eV (29% of the mean size) in rev-vdW-DF2, 0.49 (43%) in r²SCAN+rVV10, 0.33 (29%) in optB88-vdW and 0.29 (25%) in RPBE. In rev-vdW-DF2, all of them were too strong. RPBE's error is mostly that of NH₃ and two alkanes, which it binds too weakly or not at all. In rev-vdW-DF2, 7 differences between them of over 0.2 eV (0.61 on average) were 25% off, and 100% had the right sign. So rev-vdW-DF2 missed our pass mark (0.2 eV and 25%, with differences under 50% off and 85% right in sign). Trends between faces are barely tested. No measured case had a halogen, a precursor or a large ligand, or was on Mo or a compound.", "In all 26 whole reactions that were checked against tabulated enthalpies (of metal halides, carbonyls and RuO₄), all four methods put the way from the gaseous precursor to the film too far uphill, by a mean 1.6 to 1.9 eV a molecule (47% to 57% of the mean size). Their spread doesn't show this error, and how it's shared among the steps is unknown.", "A random 75 early fragments were searched again, about three times as hard and from another seed. In rev-vdW-DF2 that found a state over 0.1 eV lower (3% of a mean formation energy) in 6 of them, by at most 0.8 eV. The larger ones among them had had about 50 to 65 starts on PET-MAD, where later ones have 112."], "first_starts_that_became_something_else_on_PET-MAD": {"W(CH2)(CH3)4* + CH3*": 38, "W(CH3)4* + CH3* + CH2*": 10, "W(CH3)5* + CH2*": 9, "W(CH2)(CH3)3* + 2 CH3*": 8, "others": 19}, "formation_energy_eV": {"reaction": "W(solid) + 6 CH4(g) → W(CH2)(CH3)5* + 3.5 H2(g)", "rev-vdW-DF2": 3.9, "r²SCAN+rVV10": 3.69, "optB88-vdW": 4.08, "RPBE": 6.84, "range": "3.15 eV, 68% of their mean size (0.39 eV without RPBE)", "signs": "agree"}, "in_rev-vdW-DF2": {"bonded": "W to 3 W; C to 2 W (×2); H to 1 W (×2); C to 1 W; C to 3 W", "bonds_to_the_slab_Å": {"W1–W(s)": [2.62, 2.86, 2.93], "C2–W(s)": [2.22, 2.31], "C5–W(s)": [2.25, 2.53], "H6–W(s)": [2.09], "C17–W(s)": [2.25], "C21–W(s)": [2.35, 2.41, 2.52], "H23–W(s)": [2.12]}, "own_bonds_Å": {"W1–C2": 2.27, "W1–C5": 2.59, "C5–H6": 1.16, "W1–H7": 2.03, "C5–H7": 1.16, "W1–C9": 2.28, "W1–C13": 2.26, "W1–C17": 2.43, "W1–H18": 1.92, "C17–H18": 1.18, "W1–C21": 2.51, "W1–H22": 2.01, "C21–H22": 1.16, "C21–H23": 1.14, "C21–H24": 1.15}, "bader_charge_e": -1.72, "bader_charges_e": {"W1": 1.28, "C2": -0.75, "C5": -0.45, "C9": -0.3, "C13": -0.31, "C17": -0.49, "C21": -0.57}, "work_function_eV": {"clean": 5.02, "with_it": 4.42}, "d_band_centre_of_the_bonded_atoms_when_clean_eV": 0.0, "largest_move_of_a_slab_atom_Å": 0.12, "wavenumbers_cm-1": "44 77 122 125 143 165 178 195 232 246 255 269 277 285 320 331 372 396 416 421 432 447 465 498 502 531 604 660 665 686 696 702 723 731 752 767 772 829 879 1153 1183 1204 1217 1253 1295 1307 1326 1350 1403 1405 1417 1424 1452 1468 1520 2134 2347 2373 2407 2466 2491 2714 2753 2900 2906 2914 2919 2971 2980 2992 3000 3007", "structure_Å": "W1 0.00 0.00 2.27; C2 1.65 1.50 1.84; H3 1.61 2.39 2.49; H4 2.58 0.94 2.13; C5 -1.11 -2.32 2.04; H6 -0.63 -3.37 2.09; H7 -0.43 -1.89 2.87; H8 -2.07 -2.44 2.58; C9 0.69 0.38 4.40; H10 1.79 0.50 4.50; H11 0.24 1.32 4.75; H12 0.37 -0.41 5.10; C13 -1.89 0.02 3.50; H14 -2.80 -0.11 2.91; H15 -1.99 0.94 4.09; H16 -1.83 -0.81 4.23; C17 1.88 -1.53 2.13; H18 1.45 -0.96 3.08; H19 1.78 -2.57 2.49; H20 2.94 -1.22 2.33; C21 -1.01 2.25 1.81; H22 -0.61 1.83 2.81; H23 -2.14 2.17 2.01; H24 -0.78 3.34 2.09; W(s) 0.31 1.38 0.07; W(s) 1.22 -1.24 0.00; W(s) -1.53 -1.25 0.11; W(s) 3.06 1.37 0.01; W(s) -0.61 -3.79 0.04; W(s) -0.64 3.98 0.02; W(s) -2.43 1.35 0.08"}, "doubts": ["Some of these results are doubtful; see the notes after them."], "notes_on_the_results": {"doubts": ["In DFT 3 of its 4 starts didn't stay whole, and the lowest of those became W(CH3)3(CH)* + 2 CH3* + H*, so this minimum may be a high and short-lived one, whose energy is no guide to how strongly the face binds it."]}, "run_times": ["a search for a fragment's poses with the learned potential PET-MAD (88 atoms): 680 s on 16 vCPUs (Intel Xeon).", "relaxations with a learned potential, and not DFT (88 atoms): 43 s on one shared H100.", "rev-vdW-DF2 relaxation of a slab, 5 runs (64 to 88 atoms): 78 to 1,081 s each on 16 vCPUs (AMD EPYC, Intel Xeon).", "rev-vdW-DF2 single point on a slab, with a search for lower electronic states, 3 runs (64 to 88 atoms): 122 to 322 s each on 16 vCPUs (AMD EPYC, Intel Xeon).", "r²SCAN+rVV10 single point on a slab, with a search for lower electronic states, 2 runs (64 to 88 atoms): 151 to 188 s each on 16 vCPUs (AMD EPYC).", "optB88-vdW single point on a slab, with a search for lower electronic states, 2 runs (64 to 88 atoms): 45 to 72 s each on 16 vCPUs (AMD EPYC).", "RPBE single point on a slab, with a search for lower electronic states, 2 runs (64 to 88 atoms): 29 to 45 s each on 16 vCPUs (AMD EPYC).", "rev-vdW-DF2 force constants of an adsorbate by finite differences in the DFT code, 4 runs (88 atoms): 925 to 1,662 s each on 16 vCPUs (AMD EPYC)."]}